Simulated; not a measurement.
{"formula": "Mn3NbO8", "space_group": "Cc", "property": "refractive index and optical absorption", "method": {"name": "r²SCAN+U by independent particles, moved to HSE06's gap, without excitons, local fields, phonons or spin–orbit coupling", "program": "dft", "known_error": "We have no test on magnets, and in our tests on 54 other crystals with direct gaps over 1.2 eV, it missed the refractive index measured below the gap by 3% on average."}, "notes": ["In a magnet one shift for all transitions is crude, and those within an ion's own shell, which colour many such crystals, are missing. Its magnetic order, with its orbitals, has less symmetry than the given structure, and so adds to any difference between polarisations. Domains, or warmth, would average that part out.", "The onsets share the error of HSE06's gap. In our tests on 44 magnetic insulators of 3d metals, HSE06 missed the measured gap, mostly an edge of absorption, by 0.7 eV on average, and was usually too wide.", "The remaining notes are on the crystal's structure and ground state.", "In our tests on oxides, the gap in r²SCAN with a U missed measured ones by 0.5 eV on average, and was about as often too wide as too narrow.", "r²SCAN+U can choose the wrong magnetic order, or give one to a crystal that really has none."], "structure": {"cell": {"a": 5.881, "b": 9.875, "c": 9.25, "beta": 92.34}, "sites": [["Mn", "4a", 0, 0.0824, 0], ["Mn", "4a", 0.002, 0.4165, 0.5008], ["Mn", "4a", 0.255, 0.1712, 0.5026], ["Nb", "4a", 0.2453, 0.3386, 0.7839], ["O", "4a", 0.0037, 0.0852, 0.3838], ["O", "4a", 0.0328, 0.2563, 0.6139], ["O", "4a", 0.2203, 0.4825, 0.6299], ["O", "4a", 0.2439, 0.3355, 0.3989], ["O", "4a", 0.2575, 0.0017, 0.0954], ["O", "4a", 0.2672, 0.1692, 0.8778], ["O", "4a", 0.4627, 0.259, 0.6234], ["O", "4a", 0.4946, 0.0878, 0.3928]], "relaxed_in": "r²SCAN+U (U = 1.7 eV on Mn)", "starting_structure": "a calculated one from the Materials Project"}, "values": {"refractive_index_at_long_wavelengths": 2.39, "electronic_permittivity": 5.71, "refractive_index_at_589_nm": 2.55, "refractive_index_at_589_nm_by_polarisation": {"at 21° from c": 2.43, "at 32° from a": 2.59, "at 23° from b": 2.62}, "birefringence_at_long_wavelengths": 0.168, "birefringence_at_589_nm": 0.19, "abbe_number": null, "onset_of_direct_absorption_at_1_per_μm_eV": 2.44, "onset_above_band_gap_eV": 0.11, "onset_of_direct_absorption_at_10_per_μm_eV": 3.71, "direct_absorption_at_589_nm_per_μm": 0, "efficiency_of_an_ideal_solar_cell_0.5_μm_thick_by_direct_absorption_percent": 13.4}, "ground_state": {"method": "r²SCAN+U", "program": "dft", "energy_above_hull_meV_per_atom": 82, "magnetic_order": "antiferromagnetic"}, "notes_on_the_results": {"notes": ["Every transition is moved up by 1.16 eV, which makes the least direct gap 2.35 eV, as in HSE06. That is also its band gap, to within 0.02 eV.", "The transition across r²SCAN+U's least direct gap is forbidden or nearly so: its Kane energy 2|p|²/m is under 0.01 eV. The first transition at that point whose mean Kane energy is 1 eV or more lies 2.82 eV higher.", "Some polarisation reaches 1 per μm at 2.35 eV, and at 2.48 eV all of them do, a spread of 0.14 eV. The first polarisation lies at 17° from c and the last at 28° from b, 82° apart. In between, the strongest absorption falls back to 2.0 per μm, at 2.45 eV.", "Up to 9 eV, the mean ε₂, smoothed by 0.1 eV, has peaks of 0.68 at 2.6 eV and 7.5 at 5.3 eV.", "The mean index rises by 0.1355 from 656 to 486 nm, for an Abbe number of 11.4, which doesn't count, since the crystal absorbs at or near those wavelengths.", "Sunlight (AM1.5G) offers 8.5 mA/cm² above the band gap of 2.33 eV, of which a film 500 nm thick on a mirror, with no reflection at its front, absorbs 7.2. With only the radiative loss of a perfect absorber with that gap, a film's efficiency would be 13.4%."]}, "run_times": {"this_property": ["HSE06 single point with band energies (48 atoms, 16 k-points, bands at 6 k-points, spin-polarised): 98 s on 32 vCPUs (AMD EPYC).", "r²SCAN+U single point with independent-particle optics (48 atoms, 90 k-points, 416 bands, k·p interpolation between the k-points, spin-polarised): 12 min on 16 vCPUs (AMD EPYC).", "r²SCAN+U single point with independent-particle optics (48 atoms, 90 k-points, 1 k-point for the optics, 139 empty bands, spin-polarised): 9.7 min on 16 vCPUs (AMD EPYC).", "Together these used 6.7 vCPU-hours."]}}